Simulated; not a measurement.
{"formula": "Sr2Ag2RuO6", "space_group": "C2/m", "property": "relaxed structure and formation energy", "method": {"name": "r²SCAN", "program": "dft", "known_error": "On oxides and halides in our tests, it missed measured formation enthalpies by 0.07 eV per atom and volumes by 1% on average. Its competing phases and elements may have used any of our builds. Put on one zero, their energies agreed within 0.13 meV per atom in nine of ten, but about one magnetic run in fifty ended in another state."}, "notes": ["A learned potential took the relaxation's first steps, and DFT finished it. No distortion of lower symmetry was looked for, except any that an order of spins or orbitals brings, so the crystal may be unstable against one.", "The hull is built from a list of measured and predicted phases of these elements, in the same method. Most of those were relaxed by a learned potential and then loosely by DFT, which in a few left the potential's cell as it was.", "In our tests the cohesive energies of 22 transition metals missed by 0.4 eV per atom on average, and a compound carries its elements' errors in proportion.", "The states at the Fermi level are averaged over about 0.1 eV.", "A label such as O1 counts that element's sites, in the structure's order.", "Our list of phases has no other structure of this formula, so none was compared.", "Without a U, r²SCAN can turn an insulating oxide or halide with moments into a metal.", "The calculation leaves out spin–orbit coupling, which is strong on Ru, and can change or remove the moments, and with them the order and any gap.", "r²SCAN can give a metal moments that are too large, or that the real one lacks, and can choose the wrong order."], "caution": "Some of these results are doubtful; see the notes after them.", "structure": {"cell": {"a": 6.029, "b": 10.574, "c": 6.229, "beta": 96.87}, "sites": [["Ag", "4g", 0, 0.1362, 0], ["Sr", "4h", 0, 0.3346, 0.5], ["Ru", "2c", 0, 0, 0.5], ["O", "4i", 0.2796, 0, 0.663], ["O", "8j", 0.11, 0.1366, 0.324]], "relaxed_in": "r²SCAN", "before_relaxation": {"source": "a calculated one from the Alexandria database", "space_group": "C2/m", "cell": {"a": 6.095, "b": 10.702, "c": 6.386, "beta": 98.75}, "sites": [["Ag", "4g", 0, 0.1373, 0], ["Sr", "4h", 0, 0.3344, 0.5], ["Ru", "2c", 0, 0, 0.5], ["O", "4i", 0.2867, 0, 0.6595], ["O", "8j", 0.1043, 0.1379, 0.3252]]}}, "values": {"formation_energy_eV_per_atom": -1.496, "energy_above_hull_meV_per_atom": 146, "cohesive_energy_eV_per_atom": 4.47, "band_gap_eV": 0.0, "states_at_fermi_level_per_eV_per_atom": 0.47, "unenhanced_sommerfeld_coefficient_mJ_per_K2_per_mol_of_atoms": 1.1, "density_g_per_cm3": 4.95, "volume_Å3_per_atom": 17.92, "magnetic_order": "ferromagnetic", "kind_of_order_is_decided_in_this_method": false, "net_moment_μB_per_formula_unit": 2.0, "dimensions_of_bonding": 3, "is_polar": false, "nearest_neighbours_Å": {"Ru–O": 1.86, "Ag–O": 2.05, "Sr–O": 2.49}, "neighbours": {"Ag": "2 O at 2.05 Å (180° apart) and 1 Ag at 2.88 Å", "Sr": "6 O at 2.49 Å", "Ru": "6 O (2 at 1.86 and 4 at 1.98 Å) [RuO₆ octahedron, angles 86 to 94°]", "O1": "1 Ru at 1.86 Å and 2 Sr at 2.49 Å", "O2": "1 Ru at 1.98 Å, 1 Ag at 2.05 Å (Ru–O–Ag 117°) and 2 Sr at 2.49 Å"}, "shortest_distances_of_other_pairs_Å": {"Ag–Ru": 3.43, "Sr–Ru": 3.49, "Sr–Sr": 3.5, "Ag–Sr": 3.76}, "lowest_mixture_of_other_formulas": [{"formula": "Sr4Ru2O9", "space_group": "P321", "share_of_atoms": 0.357, "formation_energy_eV_per_atom": -2.319, "structure_is_from": "the Materials Project"}, {"formula": "Sr5Ru4O15", "space_group": "P-3c1", "share_of_atoms": 0.26, "formation_energy_eV_per_atom": -2.084, "structure_is_by_analogy": true}, {"formula": "SrAg2O4", "space_group": "I4_1/a", "share_of_atoms": 0.227, "formation_energy_eV_per_atom": -1.11, "structure_is_by_analogy": true}, {"formula": "Ag3O", "space_group": "P-31m", "share_of_atoms": 0.156, "formation_energy_eV_per_atom": -0.128, "structure_is_from": "the Materials Project"}], "energy_above_that_mixture_meV_per_atom": 146}, "notes_on_the_results": {"notes": ["Through its 6 O, Sr shares edges with 3 Sr and 3 Ru. Through its 6 O, Ru shares edges with 6 Sr. That count leaves out Ag.", "The formation energy is relative to fcc Ag, fcc Sr (ferromagnetic in r²SCAN, unlike the real metal; the moments lower that metal by about 8 meV per Sr atom), hcp Ru and O₂ molecules.", "The magnetic order is undecided, since the lowest states are too close to rank with confidence."]}, "run_times": {"relaxation_and_ground_state": ["The learned potential PET-MAD, first guess at the structure, which DFT may not use (11 atoms): 12 s on 4 vCPUs (AMD EPYC).", "r²SCAN single point, 2 runs (11 atoms): 14 s (144 k-points, light settings) and 19 s (60 k-points, spin-polarised) on 4 vCPUs (AMD EPYC).", "r²SCAN single point, 15 runs (spin-polarised): from 9 s (11 atoms, 144 k-points, light settings) to 64 s (22 atoms, 256 k-points) on 16 vCPUs (AMD EPYC), summing to 6.1 min.", "r²SCAN relaxation, 2 runs (spin-polarised): 27 s (11 atoms, 192 k-points, 7 steps) and 58 s (22 atoms, 108 k-points, 6 steps) on 16 vCPUs (AMD EPYC).", "r²SCAN single point with band energies, 2 runs (11 atoms, 8×8×8 k-mesh, spin-polarised): 29 s (bands at 10 k-points) and 40 s (bands at 333 k-points) on 16 vCPUs (AMD EPYC).", "Together these used 2.4 vCPU-hours."]}}